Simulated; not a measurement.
{"formula": "CaY3Pt4", "space_group": "Pm", "property": "optical response and colour of a metal", "method": {"name": "r²SCAN", "program": "dft", "known_error": "In our tests on 21 metals, its reflectance near 633 nm missed the measured one by 4 percentage points in the median, but by 19 to 28 in copper, TiN and AuAl₂, and in an earlier test by 38 in VN."}, "notes": ["The spectrum is that of independent particles, without local fields or spin–orbit coupling. The free electrons' damping isn't calculated, but taken as 0.1 eV. The transitions between bands are smeared by 0.1 eV, and their lifetimes, which would smooth peaks and dips, are left out.", "A reflectance is a flat surface's at normal incidence, and the colour is that of its mirror reflection in daylight. They and ε are means over polarisations. The film is free-standing and has that mean ε, and the sunlight is AM1.5G. The sphere is far smaller than the wavelength, and a value for a range is a mean over photon energy. The dip is the lowest clear local minimum from 390 to 750 nm, and its place is only rough.", "The lowest plasmon is taken as the first energy at which ε₁ rises through zero with an ε₂ under 2, or under 5 if that zero is sharp. The strongest peak of energy loss can lie far higher. Over 8 eV ε₁ often grazes zero, so the plasmon can be many eV wide, and another zero could have counted. Its energy hasn't been tested against measurement."], "structure": {"cell": {"a": 5.622, "b": 4.408, "c": 7.184, "beta": 90.67}, "sites": [["Ca", "1a", 0, 0, 0], ["Y", "1a", 0.2238, 0, 0.4989], ["Y", "1b", 0.4973, 0.5, 0.137], ["Y", "1b", 0.7238, 0.5, 0.639], ["Pt", "1a", 0.509, 0, 0.8585], ["Pt", "1a", 0.703, 0, 0.364], ["Pt", "1b", 0.0122, 0.5, 0.2879], ["Pt", "1b", 0.2156, 0.5, 0.7652]], "relaxed_in": "r²SCAN", "starting_structure": "a guess, made by putting other elements into another crystal's structure, and relaxing or resizing it with learned potentials"}, "values": {"unscreened_plasma_energy_of_free_electrons_eV": 3.55, "least_unscreened_plasma_energy_over_polarisations_eV": 3.07, "polarisation_of_plasmon_and_onset": "in the direction in which the crystal conducts best", "lowest_plasmon_eV": 10.9, "interband_onset_eV": null, "reflectance_percent": {"450 nm": 48, "550 nm": 44, "633 nm": 48, "650 nm": 48}, "permittivity_at_633_nm": {"ε1": 1.5, "ε2": 16}, "dip_in_reflectance": {"wavelength_nm": 530, "reflectance_percent": 43}, "interband_ε2": {"0.5 eV": 41, "0.75 eV": 34, "1 eV": 34, "1.25 eV": 27, "1.5 eV": 16, "2 eV": 15, "3 eV": 15, "5 eV": 7.4}, "colour_CIELAB": {"L*": 73, "a*": 4, "b*": -3, "C*": 5}, "sunlight_absorbed_by_an_opaque_piece_percent": 46, "daylight_through_a_10_nm_film_percent": 31, "width_of_hyperbolic_range_eV": 0.0, "absorption_of_a_small_sphere_in_water_um2_per_um3": {"400 to 700 nm": 15, "700 to 1350 nm": 6.9}, "mean_interband_ε2_from_800_to_2500_nm": 29}, "ground_state": {"method": "r²SCAN", "program": "dft", "energy_above_hull_meV_per_atom": 6, "magnetic_order": "none"}, "notes_on_the_results": {"notes": ["The free electrons' plasma energy is 3.55 eV (3.8 along b, 3.8 at 4° from c and 3.1 nearly perpendicular to the bc plane). The plasmon is given for light polarised in the direction in which the crystal conducts best. That polarisation's ε₁ first rises through zero at 1.60 eV, but with an ε₂ of 20 that is too damped to count as a plasmon. The lowest zero that is sharp, or has little loss, is the plasmon at 10.90 eV.", "For light polarised in the direction in which the crystal conducts best, the ε₂ of the transitions between bands is already over 1 at 0.3 eV, the lowest energy that is looked at, so no onset is given. A clear window, in which it stays under 1 just above the plasmon, is looked for only where the plasmon lies under 5 eV.", "At 633 nm, by axis, ε is −0.52 + 18i along b, 1.9 + 16i at 41° from a and 3.2 + 14i at 41° from c. Depending on the polarisation, the reflectance runs from 43 to 53%, a contrast of 10 points.", "The absorption of a small sphere of it in water has no strong, clear peak between 0.5 and 5 eV, but rises to 67 μm² per μm³ by 5 eV. The sphere's plasmon needs ε₁ near −3.5 and a small ε₂.", "From 0.60 eV to 1.19 eV, ε₁ is negative for one polarisation and positive for another, and that is the widest of several such stretches. But to count as hyperbolic it has to be larger in size than ε₂ in both, and no such range is 0.05 eV wide. Within that stretch it comes nearest at 1.03 eV, where ε is −8.5 + 30i at 26° from c and 10 + 37i at 26° from a."]}, "run_times": {"this_property": ["r²SCAN single point with independent-particle optics (8 atoms, 320 k-points, 80-point k-mesh for the optics, 151 bands, k·p interpolation between the k-points): 2.2 min on 4 vCPUs (AMD EPYC)."]}}